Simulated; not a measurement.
{"step": "C2H4* → CH2CH* + H*", "face": "ZrSi₂(021)", "about": "Part of a network of reactions for the thermal atomic layer deposition of ZrSi2 on itself. The slab was cut from the crystal at rev-vdW-DF2's lattice (a = 3.698, b = 14.789, c = 3.674 Å), and is 8.9 Å thick, with its lowest 56% of atoms held and Si outermost. In rev-vdW-DF2 it had the lowest surface energy, by only 2.8%, of 36 endings of 9 low-index faces that aren't polar, each in its smallest cell, at chemical potentials midway between those of the film's equilibria with its two neighbouring solids. In rev-vdW-DF2's tests of this slab with Cl, CO and an adatom, a finer k-mesh than the energies' moved an energy of adsorption by up to 0.02 eV (1.3%), a wider cell (where the site was the same) by 0.03 eV (2.3%), and more held layers by 0.10 eV (7.1%), where the percentages are of those energies' mean size. By rev-vdW-DF2's static energies this ending would take up more Si even at the film's Si-poor limit, so a lone fragment here binds to a face that would probably be partly covered.", "method": "Plane-wave PAW DFT in our DFT code. rev-vdW-DF2 made the structures and vibrations, from starts that learned potentials proposed, and r²SCAN+rVV10, optB88-vdW and RPBE are single points on those structures. optB88-vdW is close kin to rev-vdW-DF2, so their agreement shows little, and RPBE has no dispersion, so it binds large fragments too weakly. A star marks what is adsorbed. Each fragment is alone in its cell on a clean face, where a film that grows is crowded and rough. Energies are electronic, with no zero-point energy unless they say so. The slab is Zr18Si36, with its lowest 30 atoms held, in a cell of 0.92 nm² by 25 Å, with a dipole correction. Its k-mesh is 2×2 shifted for structures and 3×3 for energies, which are extrapolated from a Gaussian smearing of 0.2 eV. Each energy had a search for lower electronic states. rev-vdW-DF2's also tested for a magnet, and the other methods have spin only where it found one. Wavenumbers are with the slab held still, so by the reduced mass the stretch of a bond to one of its atoms is too low, by up to about half where that atom is much the lighter. Reactants and products are each at their lowest found, and apart, from runs that aren't among those timed here. Free molecules and solids were relaxed in rev-vdW-DF2 too, in cells and meshes of their own, and each method has one cutoff for them and the slab. Atoms count as bonded within 1.22 times the sum of their covalent radii plus 0.1 Å, and hollows of different stacking aren't told apart.", "search": "The learned potential PET-MAD began 18 scans and 40 guesses with the bonds half made, and refined the lowest, which it also tried at 24 other places. Another learned potential climbed from 32 copies of the lowest tops. DFT tried 4 of the lowest paths, and a lower one may exist. Moves between sites and conformers are taken to be faster than the step. One calculator jumped between all these structures, which is the likely cause of any warning on its trajectory's energy.", "known_errors": ["Against 15 barriers of small molecules on Ru, Rh, Ir and NiAl, derived from measurements (three are those of functionals that match molecular beams, one of them RPBE), the mean absolute error was 0.41 eV (46% of the mean size) in rev-vdW-DF2, 0.50 (55%) in r²SCAN+rVV10, 0.35 (39%) in optB88-vdW and 0.16 (18%) in RPBE. On average rev-vdW-DF2 put the 7 from the gas 0.56 eV (77%) too low, the 5 splittings on the surface 0.29 eV (31%) too low and the 3 recombinations 0.28 eV (22%) too high. In rev-vdW-DF2, 29 differences between them of over 0.2 eV (0.87 on average) were 58% off, and 86% had the right sign. So rev-vdW-DF2 missed our pass mark (0.2 eV and 25%, with differences under 50% off and 85% right in sign). RPBE met it. Trends between faces are barely tested. No measured case had a halogen, a precursor or a large ligand, or was on Mo or a silicide.", "A random 162 steps were searched again on PET-MAD alone, about three times as hard and from another seed. In rev-vdW-DF2 its top was over 0.1 eV lower (about 14% of a typical barrier) in 24, and that much higher in 11. Only 10 of the lower ones were converged saddles that lead to the products, and those were at most 0.5 eV lower.", "As a test of the program alone, VASP made r²SCAN+rVV10 single points on the same structures for 1099 steps of smaller fragments without spin. Its barriers differed from our DFT code's by a mean 0.004 eV (0.6% of their mean size), and by at most 0.03."], "outcome": "The top is a saddle that was converged on DFT's forces, with a negative curvature along its mode. DFT relaxations from its two sides gave the structures before and after it. Those could stop at 0.05 eV/Å, so either may be a shelf and no true minimum.", "top_above_the_reactants_eV": {"rev-vdW-DF2": 0.88, "r²SCAN+rVV10": 0.96, "optB88-vdW": 0.92, "RPBE": 0.98, "range": "0.10 eV, 11% of their mean size (0.08 eV without RPBE)"}, "top_above_the_free_molecule_eV": {"rev-vdW-DF2": -0.37, "r²SCAN+rVV10": -0.49, "optB88-vdW": -0.25, "RPBE": 0.46, "range": "0.95 eV, 242% of their mean size (0.24 eV without RPBE)", "signs": "differ, but only by RPBE's"}, "reaction_energy_eV": {"rev-vdW-DF2": -0.32, "r²SCAN+rVV10": -0.31, "optB88-vdW": -0.35, "RPBE": -0.27, "range": "0.08 eV, 26% of their mean size (0.04 eV without RPBE)", "signs": "agree"}, "rates": {"about": "By transition-state theory, at kT/h over the highest in free energy of the top and the two sides, with no tunnelling, diffusion or count of equivalent paths. Where two fragments meet, a constant is per site, and is to be multiplied by both coverages. The adsorbate's atoms vibrate harmonically on a rigid slab, with imaginary modes and those under 50 cm⁻¹ raised to that, which understates the entropy of what is loosely bound.", "°C": [200, 300, 400], "forward": {"rev-vdW-DF2_zero_point_change_to_the_top_eV": -0.16, "rev-vdW-DF2_prefactor_over_the_top_at_300_°C_per_s": "4.7e+12", "log10_rate_constant_per_s": {"rev-vdW-DF2": [4.9, 6.3, 7.3], "r²SCAN+rVV10": [4.1, 5.6, 6.7], "optB88-vdW": [4.5, 6.0, 7.0], "RPBE": [3.9, 5.5, 6.6], "range": [1.0, 0.8, 0.7], "range_without_RPBE": [0.8, 0.7, 0.6]}}, "backward": {"rev-vdW-DF2_zero_point_change_to_the_top_eV": -0.08, "rev-vdW-DF2_prefactor_over_the_top_at_300_°C_per_s": "2.7e+12", "log10_rate_constant_per_s": {"rev-vdW-DF2": [0.5, 2.6, 4.1], "r²SCAN+rVV10": [-0.3, 1.9, 3.5], "optB88-vdW": [-0.3, 1.9, 3.5], "RPBE": [-0.1, 2.1, 3.6], "range": [0.8, 0.7, 0.6], "range_without_RPBE": [0.8, 0.7, 0.6]}}, "from_the_gas": {"about": "Of an ideal gas that is trapped at every collision, and then either leaves or takes this step, on 15 sites a nm².", "collisions_per_site_and_s_at_10_Pa": [15000.0, 14000.0, 13000.0], "log10_chance_per_collision": {"rev-vdW-DF2": [-0.1, -0.3, -0.6], "r²SCAN+rVV10": [0.0, 0.0, -0.1], "optB88-vdW": [-0.5, -1.0, -1.4], "RPBE": [-7.9, -7.2, -6.7], "range": [7.9, 7.2, 6.6], "range_without_RPBE": [0.5, 1.0, 1.3]}}}, "in_rev-vdW-DF2": {"apart": {"C2H4*": "C to 1 Si (×2)", "CH2CH*": "C to 1 Si and 1 Zr; C to 1 Zr", "H*": "H to 1 Si and 1 Zr"}, "along_the_path": {"before": {"eV_against_the_top_on_the_structures_mesh": -0.87, "parting_C1–H3_Å": 1.12, "bonded": "C to 1 Si (×2)"}, "top": {"eV_against_the_top_on_the_structures_mesh": 0.0, "parting_C1–H3_Å": 1.73, "bonded": "C to 1 Si and 1 Zr (×2); H to 1 Si and 1 Zr"}, "after": {"eV_against_the_top_on_the_structures_mesh": -0.11, "parting_C1–H3_Å": 2.23, "bonded": "C to 1 Si and 1 Zr; H to 1 Si and 1 Zr; C to 1 Si"}}, "at_the_top": {"bonds_to_the_slab_Å": {"C1–Si(s)": [1.92], "C1–Zr(s)": [2.55], "H3–Si(s)": [1.82], "H3–Zr(s)": [1.99], "C4–Si(s)": [2.0], "C4–Zr(s)": [2.89]}, "own_bonds_Å": {"C1–H2": 1.1, "C1–C4": 1.55, "C4–H5": 1.1, "C4–H6": 1.13}, "bader_charge_e": -1.75, "bader_charges_e": {"C1": -0.89, "H2": 0.03, "H3": -0.3, "C4": -0.6, "H5": 0.04, "H6": -0.05}, "work_function_eV": {"clean": 4.95, "with_it": 4.39}, "d_band_centre_of_the_bonded_atoms_when_clean_eV": 1.31, "largest_move_of_a_slab_atom_Å": 0.24, "wavenumbers_cm-1": "850i 191 279 320 454 592 637 700 858 896 1029 1070 1171 1387 1419 2619 2941 2962", "structure_Å": "C1 0.00 0.00 0.74; H2 0.16 0.51 1.71; H3 -1.53 0.78 0.47; C4 -0.71 -1.37 0.93; H5 -0.39 -1.86 1.86; H6 -1.81 -1.20 1.12; Zr(s) -0.66 1.65 -1.09; Si(s) 1.51 0.01 -0.45; Si(s) -3.24 1.23 0.05; Zr(s) -2.73 -1.37 -1.14; Si(s) -0.36 -2.72 -0.51"}}, "notes": ["No barrier was sought between the gas and its adsorbed state."], "run_times": ["a search for a fragment's poses with the learned potential PET-MAD (60 atoms): 121 s on 16 vCPUs (Intel Xeon).", "a search for a step's saddles with the learned potential PET-MAD (60 atoms): 243 s on 16 vCPUs (AMD EPYC).", "rev-vdW-DF2 search for a saddle and its ends in our DFT code, with the learned potential PET-MAD choosing the steps, 2 runs (60 atoms): 204 to 426 s each on 16 vCPUs (AMD EPYC, Intel Xeon).", "rev-vdW-DF2 relaxation of a slab in our DFT code (54 atoms): 18 s on 16 vCPUs (AMD EPYC).", "rev-vdW-DF2 single point on a slab in our DFT code, with a search for lower electronic states, 3 runs (54 to 60 atoms): 11 to 458 s each on 16 vCPUs (AMD EPYC, Intel Xeon).", "r²SCAN+rVV10 single point on a slab in our DFT code, with a search for lower electronic states, 2 runs (54 to 60 atoms): 105 to 186 s each on 16 vCPUs (AMD EPYC, Intel Xeon).", "optB88-vdW single point on a slab in our DFT code, with a search for lower electronic states, 2 runs (54 to 60 atoms): 40 to 50 s each on 16 vCPUs (AMD EPYC, Intel Xeon).", "RPBE single point on a slab in our DFT code, with a search for lower electronic states, 2 runs (54 to 60 atoms): 16 to 17 s each on 16 vCPUs (AMD EPYC, Intel Xeon).", "searches for saddles and their ends with a learned potential, and not DFT (60 atoms): 18 s on one shared H100.", "rev-vdW-DF2 force constants of an adsorbate by finite differences in our DFT code (60 atoms): 526 s on 16 vCPUs (Intel Xeon)."]}